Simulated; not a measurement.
{"formula": "Ti2AuSn", "space_group": "I4/mmm", "property": "Bader charges", "method": {"name": "r²SCAN, with Bader's analysis of the density", "program": "our DFT code", "known_error": "In our tests on over 100 crystals, our DFT code's and VASP's mean charges of an element differed by 0.01 e in the median, and by about 0.3 e at most, in perchlorates, where our DFT code's match a calculation with all the electrons."}, "notes": ["A Bader charge is not an oxidation state: in a salt it's usually smaller, and in an alloy it also counts how the atoms share the space.", "Our own script averages the atoms' charges, and gives any maximum of the density on a bond between two like atoms of a non-metal or metalloid to those atoms.", "Electrons between the atoms, as in an electride, count as an atom's unless the density has a maximum there.", "The values leave out spin–orbit coupling.", "The remaining notes are on the crystal's structure and ground state.", "r²SCAN can give a metal moments that are too large, or that the real one lacks, and can choose the wrong order."], "structure": {"cell": {"a": 4.112, "c": 8.497}, "sites": [["Ti", "4d", 0, 0.5, 0.25], ["Au", "2a", 0, 0, 0], ["Sn", "2b", 0, 0, 0.5]], "relaxed_in": "r²SCAN", "starting_structure": "a calculated one from the Alexandria database"}, "values": {"mean_charges_e": {"Ti": 1.13, "Au": -1.7, "Sn": -0.55}, "mean_basin_volumes_Å3": {"Ti": 12.1, "Au": 25.1, "Sn": 22.6}}, "ground_state": {"method": "r²SCAN", "program": "our DFT code", "energy_above_hull_meV_per_atom": 0, "magnetic_order": "antiferromagnetic"}, "run_times": {"this_property": ["Our DFT code, r²SCAN single point with Bader charges (8 atoms, 576 k-points, spin-polarised): 45 s on 4 vCPUs (AMD EPYC)."]}}